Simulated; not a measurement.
{"formula": "ZnGa3ON3", "space_group": "P1", "property": "band gap", "method": {"name": "HSE06, without phonons or spin–orbit coupling, but for the values that name the coupling", "program": "dft", "known_error": "In our tests on 27 semiconductors to which it gave under 1 eV, HSE06 missed the measured gap by 0.2 eV on average."}, "notes": ["The change that spin–orbit coupling makes to the gap is from HSE06 made self-consistent with it."], "caution": "The crystal's structure or ground state is in some doubt; see the notes after the results.", "structure": {"cell": {"a": 6.416, "b": 6.419, "c": 10.4, "alpha": 90.01, "beta": 90.01, "gamma": 119.99}, "sites": [["Zn", "1a", 0, 0, 0], ["Zn", "1a", 0.0006, 0.4997, 0.0031], ["Zn", "1a", 0.1775, 0.8383, 0.7593], ["Zn", "1a", 0.6574, 0.8277, 0.7571], ["Ga", "1a", 0.0057, 0.01, 0.4845], ["Ga", "1a", 0.1679, 0.8331, 0.2332], ["Ga", "1a", 0.1686, 0.3346, 0.2336], ["Ga", "1a", 0.1763, 0.3361, 0.7429], ["Ga", "1a", 0.4975, 0.4923, 0.4859], ["Ga", "1a", 0.4978, 0.497, 0.9951], ["Ga", "1a", 0.5011, 0.0013, 0.9938], ["Ga", "1a", 0.5058, 0.0098, 0.4855], ["Ga", "1a", 0.6576, 0.326, 0.7445], ["Ga", "1a", 0.6659, 0.8318, 0.2355], ["Ga", "1a", 0.667, 0.3339, 0.2362], ["Ga", "1a", 0.9961, 0.4918, 0.4857], ["O", "1a", 0.005, 0.0114, 0.7873], ["O", "1a", 0.1671, 0.834, 0.5434], ["O", "1a", 0.6687, 0.8345, 0.5417], ["O", "1a", 0.9949, 0.4873, 0.7872], ["N", "1a", 0.0003, 0.9994, 0.3029], ["N", "1a", 0.0009, 0.5006, 0.303], ["N", "1a", 0.1688, 0.3358, 0.5532], ["N", "1a", 0.1747, 0.3365, 0.0526], ["N", "1a", 0.1763, 0.8382, 0.0516], ["N", "1a", 0.4976, 0.4904, 0.8035], ["N", "1a", 0.5011, 0.5006, 0.3037], ["N", "1a", 0.5006, 0.9995, 0.3041], ["N", "1a", 0.5099, 0.0111, 0.805], ["N", "1a", 0.6583, 0.8279, 0.0526], ["N", "1a", 0.6595, 0.3299, 0.0539], ["N", "1a", 0.6684, 0.3353, 0.5536]], "relaxed_in": "r²SCAN", "starting_structure": "a calculated one from the Open Quantum Materials Database"}, "values": {"band_gap_eV": 0.85, "gap_type": "direct", "valence_top_at": "Γ", "conduction_bottom_at": "Γ", "least_direct_gap_eV": 0.85, "band_gap_with_spin_orbit_eV": 0.85, "least_direct_gap_with_spin_orbit_eV": 0.85}, "ground_state": {"method": "r²SCAN", "program": "dft", "energy_above_hull_meV_per_atom": 82, "band_gap_eV": 0.0, "magnetic_order": "none"}, "notes_on_the_results": {"notes": ["The structure was relaxed as a metal's, since r²SCAN leaves it no gap.", "The remaining notes are on the crystal's structure and ground state.", "The ground state's bands, in r²SCAN, touch or overlap only slightly, and that functional can close a real gap."]}, "run_times": {"this_property": ["HSE06 single point with band energies, 2 runs (32 atoms, 60 k-points): 56 s (bands at 4 k-points) and 87 s (bands at 7 k-points) on 32 vCPUs (AMD EPYC).", "HSE06 single point with band energies, 4 runs (32 atoms): from 47 s (12 k-points, bands at 5 k-points) to 92 s (32 k-points, bands at 8 k-points) on 16 vCPUs (AMD EPYC), summing to 4.8 min.", "r²SCAN+SOC single point with band energies (32 atoms, 75 k-points, with a search for the band edges over many further k-points): 96 s on 16 vCPUs (AMD EPYC).", "HSE06+SOC single point with band energies, 2 runs (32 atoms, 32 k-points): 15 min (bands at 1 k-point) and 24 min (bands at 8 k-points) on 16 vCPUs (AMD EPYC).", "Together these used 13 vCPU-hours."]}}